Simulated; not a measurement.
{"material": "A free film of tetragonal (P4₂/nmc) HfO2 with (101) faces, 5 layers of cations thick, at +1.5% biaxial strain, bare", "series": ["A free film of tetragonal (P4₂/nmc) HfO2 with (101) faces, 5 layers of cations thick, bare. What changes is the strain.", "A free film of HfO2 with faces that come from the fluorite cube's {111}, 5 layers of cations thick, at +1.5% biaxial strain, bare. What changes is the phase and its face.", "A free film of a compound in the phase tetragonal (P4₂/nmc) with (101) faces, 5 layers of cations thick, at +1.5% biaxial strain, bare. What changes is the compound."], "method": "Plane-wave PAW DFT in VASP 6.6.1, with static nuclei and a 600 eV cutoff, on a neutral periodic film of Hf20O40 with 14 Å of vacuum and a dipole correction. It was cut from the crystal's r²SCAN+rVV10 structure (indexed on a cell of 3.565, 3.565 and 5.157 Å at 90.0°, 90.0° and 90.0°), with a face of 7.238 × 7.321 Å at 60.4°. Energies are on a 1×2 k-mesh that is shifted off Γ. Levels are on a 2×2 one with Γ, which can miss a band's edge, and so are HSE06's energies, as differences from r²SCAN+rVV10's. One-shot HSE06 is HSE06's energy and levels on r²SCAN+rVV10's orbitals, without self-consistency. There is no vibrational energy, substrate or electrode. The learned potential PET-MAD, with an electrostatic term of ours, relaxed 265 arrangements of a face on 1 cut between the layers of cations, with the inside held, and then 43 whole films. It also relaxed 5 starts made from the forms that like films take at another thickness or strain, in a smaller cell or in a like compound. With steps from PET-MAD, r²SCAN+rVV10 relaxed 2 structures, and this is the lowest that keeps the phase. The others ended -0.61 eV from it. No larger cell was searched, and no other phase unless this film or a like one fell into it. Every atom was free, with no symmetry. The other functionals' values are single points on that structure and on its crystal's. By our own marks, a film keeps its phase if at most a twentieth of its middle layers' bonds break, as few are new, and as vectors they lie within 0.3 Å of the crystal's on average, and keep 40% of the differences between their lengths. A bond that moves by over 1.2 Å counts as broken.", "known_errors": ["r²SCAN+rVV10's bare surface energies, as means over Wulff shapes, against 17 measured on oxides, nearly all by calorimetry on powders: 28% off on average (our mark is 25%), and 7 are too large in size; the changes between them are 79% off (mark 50%), and 37 of 49 go the right way. This missed our marks. The measurements disagree too: monoclinic ZrO2 has 3.45 J/m² by its heat of solution (Radha et al., 2009), and 1.93 by that of adsorbing water (Drazin and Castro, 2015).", "r²SCAN+rVV10's shifts of the outer atoms, against 18 from diffraction on TiO2, Al2O3, MgO and ZnO: 64% off on average (our mark is 40%), and 12 are too large in size; 16 of 18 have the right sign. This missed our marks.", "The crystals' ionisation energies in HSE06, one-shot or self-consistent, against 9 from photoemission on oxides and GaN: 7% off on average (our mark is 10%), and 3 are too large in size; the changes between them are 71% off (mark 50%), and 24 of 27 go the right way. This missed our marks.", "A search with twice the effort, from another seed, found a lower form, by over 0.02 J/m², in 0 of 40 bare films that keep their phase. The largest gain was 0.00 J/m², or 0% of their mean surface energy.", "The records give the forms so found, but a film with no such start may have missed as much.", "In PBEsol, Quantum ESPRESSO's energies for each area differ from VASP's by 1.1% on average, in 82 of our bare films.", "On average over the 348 of our bare HfO2 films that had both, one-shot HSE06 differs from self-consistent HSE06 by 0.3% in the energy for each area, +0.05 eV (+0.6%) in the ionisation energy and +0.13 eV (+2.5%) in the gap.", "Another code, our DFT code, with its own PAW files, puts the polar, antipolar and tetragonal crystals' r²SCAN+rVV10 energies over the monoclinic's within 2.1 meV per cation of VASP's, and within 3.5%."], "doubts": ["Some of these results are doubtful; see the notes after them."], "thickness_at_the_crystal's_density_nm": 1.44, "r²SCAN+rVV10_phase": "Of the 64 bonds that its middle has as cut, it has broken 2, and it has made 0 new. As vectors they lie 0.15 Å from the crystal's, and have 97% of the differences between their lengths. The coordination there is 6.6. So it keeps its phase. It is only metastable, as another film that was found lies 0.61 eV a cell (31 meV per cation) lower in r²SCAN+rVV10, at the same lattice. Of the 64 bonds that that one's middle has as cut, it has broken 8, and it has made 0 new. As vectors they lie 0.47 Å from the crystal's, and have 113% of the differences between their lengths. The coordination there is 6.6. So it has left its phase, as it was cut. Of the compound's crystals that we calculated, each turned and strained to fit, the nearest to its middle is polar orthorhombic (Pca2₁), with the atoms a root-mean-square 0.08 Å off, and the next is rhombohedral (R3), at 0.25 Å.", "energies": {"about": "The film's energy over that of its crystal under the same strain, for the area of its two faces, so it's their mean.", "surface_energy_J_per_m2": {"r²SCAN+rVV10": 1.623, "r²SCAN": 1.372, "PBEsol": 1.291, "LDA": 1.521, "one-shot HSE06": 1.24, "spread_as_percent_of_the_main_value": 24}, "the_compound's_usual_phase": "monoclinic (P2₁/c)", "the_film's_energy_over_that_phase's_crystal_meV_per_cation": {"r²SCAN+rVV10": 604.8, "r²SCAN": 548.0, "PBEsol": 515.8, "LDA": 574.9, "one-shot HSE06": 519.8}, "its_own_crystal's_part_of_that_meV_per_cation": {"r²SCAN+rVV10": 138.1, "r²SCAN": 153.5, "PBEsol": 144.7, "LDA": 137.5, "one-shot HSE06": 163.3}}, "r²SCAN+rVV10_stress": {"about": "The film's stress beyond its crystal's, as the mean of its two faces. It's positive where a face would shrink, and x is along the cell's first axis.", "surface_stress_N_per_m": {"xx": 2.42, "yy": 2.27, "xy": 1.42}, "the_crystal's_own_GPa": {"xx": 4.57, "yy": 2.21, "xy": 0.01}}, "levels_eV": {"the_top's_vacuum_over_the_bottom's": {"r²SCAN+rVV10": 0.02, "r²SCAN": 0.02, "PBEsol": 0.02, "LDA": 0.02}, "about_the_edges": "Against the vacuum beside each face. The film's own edges are its last filled and first empty levels, wherever in the film they lie. The crystal's edges are those of the bulk, placed by the mean potential at the middle layers' cations, so they leave out surface states and confinement.", "the_film's_own_edges": {"r²SCAN+rVV10": {"top": {"ionisation_energy": 7.15, "electron_affinity": 2.51}, "bottom": {"ionisation_energy": 7.14, "electron_affinity": 2.49}, "gap": 4.64}, "one-shot HSE06": {"top": {"ionisation_energy": 7.89, "electron_affinity": 2.02}, "bottom": {"ionisation_energy": 7.87, "electron_affinity": 2.0}, "gap": 5.87}}, "the_crystal's_edges": {"r²SCAN+rVV10": {"top": {"ionisation_energy": 7.72, "electron_affinity": 2.55}, "bottom": {"ionisation_energy": 7.7, "electron_affinity": 2.54}, "gap": 5.16}, "one-shot HSE06": {"top": {"ionisation_energy": 8.42, "electron_affinity": 2.09}, "bottom": {"ionisation_energy": 8.4, "electron_affinity": 2.07}, "gap": 6.33}}}, "r²SCAN+rVV10_structure": {"about": "Coordinations are Hoppe's effective ones, with their weighted bond lengths. An anion's charge is Bader's, with its hydrogens'. A face's anions are those down to 1.2 Å under its outer layer of cations.", "space_group_within_0.05_A": "P1", "its_cut_leaves_two_like_faces": true, "the_crystal": {"coordination": 6.6, "bond_A": 2.142, "bader_charge_e": 2.67, "anions": ["8 O on 4 cations at 2.22 Å, -1.34 e"]}, "layers_of_cations_from_the_top": {"coordination": [5.6, 6.6, 6.6, 6.6, 5.6], "bond_A": [2.113, 2.129, 2.141, 2.13, 2.113], "bader_charge_e": [2.64, 2.67, 2.67, 2.67, 2.64]}, "spacings_between_them_A": [2.852, 2.877, 2.876, 2.852], "their_changes_from_the_crystal's_percent": [-1.0, -0.1, -0.2, -1.0], "each_face's_anions_and_any_foreign_ones_inside": {"top": ["2 O on 2 cations at 2.02 Å, -1.28 e", "3 O on 3 cations at 2.15 Å, -1.34 e", "3 O on 4 cations at 2.22 Å, -1.34 e"], "bottom": ["2 O on 2 cations at 2.02 Å, -1.28 e", "3 O on 3 cations at 2.15 Å, -1.34 e", "3 O on 4 cations at 2.22 Å, -1.34 e"]}, "cell_A": [[7.238, 0.0, 0.0], [3.619, 6.364, 0.0], [0.0, 0.0, 27.6]], "fractional_positions": {"O": "0.3539 0.6463 0.7458; 0.5024 0.0021 0.7379; 0.9391 0.6046 0.7318; 0.9655 0.0758 0.7310; 0.5998 0.2968 0.6900; 0.1517 0.2571 0.6870; 0.6036 0.6813 0.6755; 0.1137 0.7474 0.6719; 0.7162 0.9572 0.6423; 0.2800 0.9389 0.6301; 0.8446 0.3440 0.6285; 0.3119 0.3973 0.6249; 0.9416 0.6188 0.5850; 0.4733 0.5889 0.5821; 0.9494 0.0236 0.5737; 0.4747 0.0539 0.5720; 0.0983 0.2732 0.5335; 0.6176 0.2647 0.5300; 0.6439 0.7125 0.5206; 0.1640 0.6869 0.5203; 0.2711 0.9459 0.4799; 0.7915 0.9211 0.4793; 0.8152 0.3696 0.4696; 0.3283 0.3602 0.4670; 0.9574 0.5813 0.4278; 0.4809 0.6082 0.4262; 0.9617 0.0446 0.4178; 0.4928 0.0141 0.4152; 0.1222 0.2374 0.3752; 0.5899 0.2874 0.3717; 0.1527 0.6954 0.3696; 0.7150 0.6777 0.3578; 0.3187 0.8874 0.3281; 0.8292 0.9519 0.3242; 0.2822 0.3769 0.3130; 0.8336 0.3366 0.3103; 0.4684 0.5584 0.2691; 0.4939 0.0296 0.2681; 0.9315 0.6304 0.2622; 0.0791 0.9883 0.2542", "Hf": "0.7903 0.9258 0.7126; 0.3075 0.9035 0.7090; 0.2710 0.4694 0.7056; 0.8321 0.3919 0.7031; 0.6397 0.2346 0.6070; 0.1546 0.2405 0.6066; 0.6233 0.7573 0.6044; 0.1555 0.7318 0.5990; 0.9626 0.5668 0.5027; 0.9534 0.0781 0.5002; 0.4813 0.5570 0.4999; 0.4745 0.0649 0.4971; 0.2790 0.9019 0.4011; 0.8104 0.8774 0.3955; 0.2789 0.3947 0.3937; 0.7943 0.3992 0.3929; 0.6012 0.2420 0.2970; 0.1619 0.1653 0.2944; 0.1260 0.7305 0.2909; 0.6428 0.7091 0.2874"}}, "notes_on_the_results": {"doubts": ["Any faces with which it leaves its phase are passed over, so its faces needn't be those that it has at other thicknesses.", "No barrier towards the lower film was calculated, so this one may only rest on a shoulder on the way there."]}, "run_times": ["a crystal's r²SCAN+rVV10 relaxation in VASP, with steps from PET-MAD, 7 runs (12 atoms): 264 to 660 s each on 8 vCPUs (AMD EPYC).", "a search of the faces with the learned potential PET-MAD, 2 runs (60 atoms): 308 to 369 s each on 16 vCPUs (AMD EPYC, Intel Xeon).", "a film's r²SCAN+rVV10 relaxation in VASP, with steps from PET-MAD, 2 runs (60 atoms): 542 to 1,135 s each on 16 vCPUs (AMD EPYC, Intel Xeon).", "relaxations with the learned potential PET-MAD (60 atoms): 96 s on 8 vCPUs (AMD EPYC).", "a film's single points in VASP, in r²SCAN+rVV10, r²SCAN, PBEsol and the LDA, with Bader's charges by critic2 (60 atoms): 1,441 s on 16 vCPUs (AMD EPYC).", "a film's one-shot HSE06 single point in VASP, after one in r²SCAN+rVV10 (60 atoms): 1,763 s on 16 vCPUs (AMD EPYC).", "a crystal's single points in VASP, in r²SCAN+rVV10, r²SCAN, PBEsol and the LDA, with Bader's charges by critic2, 3 runs (12 atoms): 220 to 288 s each on 8 vCPUs (AMD EPYC).", "a crystal's one-shot HSE06 single point in VASP, after one in r²SCAN+rVV10, 4 runs (12 atoms): 135 to 234 s each on 8 vCPUs (AMD EPYC).", "a crystal's r²SCAN+rVV10 relaxation in VASP, with steps from PET-MAD, 3 runs (12 to 24 atoms): 415 to 482 s each on 16 vCPUs (AMD EPYC).", "a crystal's single points in VASP, in r²SCAN+rVV10, r²SCAN, PBEsol and the LDA, with Bader's charges by critic2 (12 atoms): 176 s on 16 vCPUs (AMD EPYC)."]}